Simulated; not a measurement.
{"formula": "CsFeS2", "space_group": "Immm", "property": "band gap", "method": {"name": "HSE06, without phonons or spin–orbit coupling", "program": "dft", "known_error": "In our tests on 44 magnetic insulators of 3d metals, HSE06 missed the measured gap, mostly an edge of absorption, by 0.7 eV on average, and was usually too wide."}, "notes": ["HSE06's band edges were sought on its k-mesh, at points where the ground state's bands lie at or near their edges, and where its own levels pointed to a narrower gap. So a place that symmetry doesn't fix is usually taken from those bands, and is only rough.", "HSE06 can open a false gap in a magnetic chalcogenide, pnictide or intermetallic compound of V, Cr, Fe, Co or Ni that is really a metal, or make a real gap far too wide: in one of our tests three times the measured one.", "Excitations within a partly filled d shell can absorb light far below this gap.", "Coordinates of k are in the reciprocal axes of the conventional cell.", "The remaining notes are on the crystal's structure and ground state.", "r²SCAN+rVV10 can choose the wrong magnetic order, or give one to a crystal that really has none."], "structure": {"cell": {"a": 5.436, "b": 7.103, "c": 11.737}, "sites": [["Cs", "4i", 0, 0, 0.3305], ["Fe", "4e", 0.2486, 0, 0], ["S", "4g", 0, 0.2485, 0], ["S", "4j", 0.5, 0, 0.1504]], "relaxed_in": "r²SCAN+rVV10", "starting_structure": "a measured one from the Crystallography Open Database"}, "values": {"band_gap_eV": 2.51, "gap_type": "indirect", "valence_top_at": "zone-boundary point k = (0.5, 0, 0.5)", "conduction_bottom_at": "zone-boundary point k = (0, 0, 1)", "least_direct_gap_eV": 2.78, "least_direct_gap_at": "near k = (0.42, 0, 0)"}, "ground_state": {"method": "r²SCAN+rVV10", "program": "dft", "energy_above_hull_meV_per_atom": 0, "band_gap_eV": 1.35, "magnetic_order": "antiferromagnetic"}, "run_times": {"this_property": ["HSE06 single point with band energies (8 atoms, 32 k-points, bands at 7 k-points, spin-polarised): 38 s on 16 vCPUs (AMD EPYC)."]}}